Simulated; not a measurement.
{"formula": "Sn2(SO4)F2·H2O", "space_group": "P2_1/c", "property": "Bader charges", "method": {"name": "r²SCAN+rVV10, with Bader's analysis of the density", "program": "our DFT code", "known_error": "In our tests on over 100 crystals, our DFT code's and VASP's mean charges of an element differed by 0.01 e in the median, and by about 0.3 e at most, in perchlorates, where our DFT code's match a calculation with all the electrons."}, "notes": ["Sites are numbered by element in the order of the structure's list, and are given only where an element's atoms differ by 0.05 e or more.", "A Bader charge is not an oxidation state: in a salt it's usually smaller, and in an alloy it also counts how the atoms share the space.", "Our own script averages the atoms' charges, and gives any maximum of the density on a bond between two like atoms of a non-metal or metalloid to those atoms.", "The values leave out spin–orbit coupling.", "The remaining notes are on the crystal's structure and ground state.", "The gap in r²SCAN+rVV10 is typically 20 to 30% too narrow, by our tests."], "values": {"mean_charges_e": {"Sn": 1.59, "H": 0.66, "S": 4.06, "O": -1.39, "F": -0.8}, "charges_of_unlike_sites_e": {"O1": -1.43, "O2": -1.43, "O3": -1.41, "O4": -1.42, "O5": -1.27}, "mean_basin_volumes_Å3": {"Sn": 22.7, "H": 1.4, "S": 3.5, "O": 15.6, "F": 13.1}}, "structure": {"cell": {"a": 6.911, "b": 12.603, "c": 7.169, "beta": 90.5}, "sites": [["Sn", "4e", 0.1708, 0.1801, 0.1609], ["Sn", "4e", 0.2603, 0.0166, 0.6735], ["H", "4e", 0.4415, 0.6803, 0.452], ["H", "4e", 0.446, 0.732, 0.2512], ["S", "4e", 0.2582, 0.5857, 0.7312], ["O", "4e", 0.081, 0.5906, 0.8421], ["O", "4e", 0.2485, 0.0024, 0.0933], ["O", "4e", 0.2924, 0.6863, 0.6309], ["O", "4e", 0.4222, 0.566, 0.8652], ["O", "4e", 0.4864, 0.1806, 0.1671], ["F", "4e", 0.2418, 0.1333, 0.4589], ["F", "4e", 0.2697, 0.1627, 0.8374]], "relaxed_in": "r²SCAN+rVV10", "starting_structure": "a calculated one from the Materials Project"}, "ground_state": {"method": "r²SCAN+rVV10", "program": "our DFT code", "energy_above_hull_meV_per_atom": 81, "magnetic_order": "none"}, "run_times": {"this_property": ["Our DFT code, r²SCAN+rVV10 single point with Bader charges (48 atoms, 64 k-points): 34 s on 16 vCPUs (AMD EPYC)."]}}